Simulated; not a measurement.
{"formula": "Cu4TiSe4", "space_group": "I-42m", "property": "elastic stiffness", "method": {"name": "r²SCAN, from the stresses under strains of about 1% with the atoms relaxed, at 0 K", "program": "dft", "known_error": "In our tests of r²SCAN on semiconductors and insulators without moments, the bulk modulus was typically 6% from the measured one (167 crystals), and the shear modulus 4%, mostly too high (57)."}, "notes": ["The constants are the independent ones, in Voigt's notation, with x along a and y in the plane of a and b.", "The first three moduli are a polycrystal's, as Hill's means of Reuss's and Voigt's bounds, and they give the sound speeds and the Debye temperature. The hydrostatic bulk modulus is a single crystal's, in the limit of zero pressure. The minimum conductivity is Cahill's estimate of what vibrations alone would carry in the same solid fully disordered, at high temperature, and isn't the crystal's.", "An elastically stable crystal can still have unstable vibrations.", "The remaining notes are on the crystal's structure and ground state.", "r²SCAN puts Cu's and Ag's filled d levels too high, so such a compound's gap is typically 0.6 to 1.1 eV too narrow, and can close."], "structure": {"cell": {"a": 5.627, "c": 11.209}, "sites": [["Cu", "4c", 0, 0.5, 0], ["Cu", "4e", 0, 0, 0.2472], ["Ti", "2a", 0, 0, 0], ["Se", "8i", 0.2506, 0.2506, 0.375]], "relaxed_in": "r²SCAN", "starting_structure": "a calculated one, made by putting other elements into a structure from the Materials Project or the Crystallography Open Database and relaxing it with the learned potential PET-OMat"}, "values": {"bulk_modulus_GPa": 69.0, "shear_modulus_GPa": 32.4, "young_modulus_GPa": 84.1, "poisson_ratio": 0.3, "elastically_stable": true, "elastic_constants_GPa": {"C11": 106, "C12": 47.3, "C13": 53.2, "C33": 102, "C44": 34.8, "C66": 42.0}, "density_g_per_cm3": 5.78, "hydrostatic_bulk_modulus_GPa": 69.0, "bulk_modulus_bounds_GPa": [69.0, 69.0], "shear_modulus_bounds_GPa": [31.8, 33.0], "universal_anisotropy_index": 0.18, "bulk_over_shear_modulus": 2.13, "young_moduli_along_x_y_z_GPa": [73.1, 73.1, 65.4], "linear_compressibilities_along_x_y_z_per_TPa": [4.92, 4.92, 4.66], "longitudinal_sound_speed_km_per_s": 4.41, "transverse_sound_speed_km_per_s": 2.37, "mean_sound_speed_km_per_s": 2.64, "debye_temperature_K": 291, "minimum_lattice_thermal_conductivity_W_per_m_K": 0.7}, "ground_state": {"method": "r²SCAN", "program": "dft", "energy_above_hull_meV_per_atom": 0, "magnetic_order": "none"}, "run_times": {"this_property": ["r²SCAN relaxation in a fixed cell for the elastic constants, 2 runs (9 atoms, 5×5×5 k-mesh): 22 s (4 steps) and 27 s (5 steps) on 16 vCPUs (AMD EPYC).", "r²SCAN relaxation in a fixed cell for the elastic constants, 3 runs (9 atoms, 5×5×5 k-mesh): from 35 s (4 steps) to 58 s (5 steps) on 4 vCPUs (AMD EPYC), summing to 2.3 min.", "Together these used 22 vCPU-minutes."]}}